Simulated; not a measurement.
{"material": "Pm-3n Nb₃Au(111) on P4/mmm TiAl(101)", "family": "joints between two conductors", "design": {"substrate": "TiAl", "film": "Nb3Au", "fit": 1}, "method": "One abrupt interface between two stoichiometric slabs in vacuum, at 0 K, with the film strained to the substrate. Indices are on the axes of each space group's standard setting. Each crystal was relaxed beforehand in r²SCAN+rVV10 in VASP. The learned potential PET-MAD ranked its faces and endings, and with D3 chose the arrangement, and but for magnetic metals and some other magnets set the film's thinning and inner displacements and each slab's far face, which DFT holds as they are. r²SCAN+rVV10 in our DFT code (PAW, 480 eV, dipole correction) relaxed up to 6 Å on each side of the interface, and the same atoms of each slab alone, for up to three pairs of endings. The values are those of the pair with the highest work of separation less the cost of its two cuts, which is the potential's less what the bare slabs gain in DFT.", "check_against_measurements": {"summary": "The works were compared with published values for 30 pairs. The 6 pairs of solid elements, whose values rest on estimated surface energies, were 0.27 J/m² off (root mean square), but the 24 of a metal on a carbide, nitride or boride, mostly measured as liquid drops and then raised by 28% (the median by which the solid metals' calculated surface energies exceed their liquids' measured surface tensions), were 1.3 J/m² too high on average, and their differences hardly beat predicting none (1.15 against 1.26 J/m²). The work functions of 41 faces, nearly all of elements, were 0.31 eV off, and 0.11 eV too low on average. Works between other compounds, and the distance, are unchecked. About a fifth of the library was added after this comparison: most of its magnets, ordered alloys and semimetals, every crystal of over 24 atoms, and those with Pr, Nd or a noble gas.", "properties": {"work of separation": {"bar": "missed, with an error in a change of 1.18 J/m², against a bar of 0.45 and 1.44 for predicting no change", "least_change_taken_as_resolved": "1.45 J/m²"}, "contact potential": {"bar": "missed, with an error in a change of 0.41 eV, against a bar of 0.30 and 0.82 for predicting no change", "least_change_taken_as_resolved": "0.45 eV"}}}, "warnings": ["Nothing tests how far the two crystals would react in time, or whether this interface could be grown. Other faces, endings or oxygen contents can give very different values."], "substrate": {"formula": "TiAl", "space_group": "P4/mmm", "lattice_lengths_A": [2.806, 2.806, 4.061], "face": "(101)", "cells_in_the_ending": 1, "outer_planes_before_relaxing": "TiAl, TiAl at 2.3 Å", "on_the_relaxed_bare_face": "each element's outermost atom lies at a depth of 0.0 Å for Al and 0.1 Å for Ti", "bare_work_function_eV": 4.41}, "film": {"formula": "Nb3Au", "space_group": "Pm-3n", "lattice_lengths_A": [5.203, 5.203, 5.203], "face": "(111)", "cells_in_the_ending": 1, "outer_planes_before_relaxing": "Nb₃, Au at 0.8 Å, Nb₃ at 1.5 Å, Au at 2.3 Å", "on_the_relaxed_bare_face": "each element's outermost atom lies at a depth of 0.0 Å for Nb and 0.4 Å for Au", "note": "The lattice lengths are the unstrained crystal's, and the bare levels the strained film's.", "bare_work_function_eV": 3.99}, "fit": "2 cells of Nb₃Au(111) on 7 of TiAl(101), with [10-1] along [12-1], in 97.0 Å² and 134 atoms; the film is strained by +2.5% and +0.9% in the plane and −2.5% along its normal", "values": {"work_of_separation_J_per_m2": 3.62, "shortest_distance_across_A": 2.39, "contact_potential_eV": -0.42}, "standard_errors": {}, "definitions": {"work_of_separation_J_per_m2": "The energy to part the interface into two relaxed slabs, with the film still strained.", "shortest_distance_across_A": "The shortest distance between an atom of the substrate and one of the film.", "contact_potential_eV": "The film's work function less the substrate's, on the bare faces that join."}, "search": ["the learned potential PET-MAD, with D3's dispersion, relaxed 32 placings of 2 pairs of endings, and has a work of separation of 3.73 J/m² for this one", "TiAl ends, before relaxing and in one cell of its face, in TiAl, TiAl at 2.3 Å", "Nb₃Au ends, before relaxing and in one cell of its face, in Nb₃, Au at 0.8 Å, Nb₃ at 1.5 Å, Au at 2.3 Å", "TiAl's (101) is (111) on the fcc-like axes that are often used for it"], "other_endings": ["in the same DFT with Nb₃Au ending in Au, Nb₃ at 0.8 Å, Au at 1.5 Å, Nb₃ at 2.3 Å, which ranks 0.27 J/m² behind: contact potential −0.33 eV and work of separation 3.35 J/m², with a bare work function of 4.09 eV for Nb₃Au and Au–Al nearest across (its joined cell's furthest atom, of Al, moved 0.43 Å)"], "bonding": "shortest distance across 2.39 Å (Nb–Ti, the film's atom first); contacts within 1.17 times their covalent radii and 0.7 Å of both atoms' shortest: Nb–Ti 13.4 per nm² at 2.39–3.44 Å, Nb–Al 17.5 per nm² at 2.51–3.31 Å, Au–Al 3.1 per nm² at 2.71–2.87 Å, Au–Ti 3.1 per nm² at 2.81–2.96 Å", "structure": {"cell_A": [[-5.612, 4.936, 0.0], [-8.419, -9.873, 0.0], [0.0, 0.0, 35.84]], "symbols": "Ti Al Ti Al Ti Al Ti Al Ti Al Ti Al Ti Al Ti Al Ti Al Ti Al Ti Al Ti Al Ti Al Ti Al Ti Al Ti Al Ti Al Ti Al Ti Al Ti Al Ti Al Ti Al Ti Al Ti Al Ti Al Ti Al Ti Al Ti Al Ti Al Ti Al Ti Al Ti Al Ti Al Ti Al Ti Al Au Nb Nb Nb Au Nb Nb Nb Au Nb Nb Nb Au Nb Nb Nb Au Nb Nb Nb Au Nb Nb Nb Au Nb Nb Nb Au Nb Nb Nb Au Nb Nb Nb Au Nb Nb Nb Au Nb Nb Nb Au Nb Nb Nb Au Nb Nb Nb Au Nb Nb Nb Au Nb Nb Nb Au Nb Nb Nb", "substrate_atoms": 70, "positions_from_the_learned_potential_A": [[-5.61, -6.37, 7.14], [-9.82, -3.88, 7.02], [-11.23, -4.78, 9.42], [-9.82, -2.31, 9.4], [-11.22, -3.19, 11.71], [-9.82, -0.72, 11.71], [-5.65, -6.49, 13.94], [-9.81, -4.14, 13.99], [-11.11, -4.92, 16.72], [-9.79, -2.51, 15.89], [-8.42, -1.43, 7.14], [-7.02, -3.88, 7.02], [-8.42, -4.78, 9.42], [-7.01, -2.31, 9.4], [-8.42, -3.19, 11.71], [-7.02, -0.72, 11.71], [-8.41, -1.57, 13.84], [-7.06, -4.07, 13.99], [-8.35, -4.86, 16.53], [-7.1, -2.39, 16.01], [-2.81, -1.43, 7.14], [-7.02, 1.05, 7.02], [-8.42, 0.16, 9.42], [-7.01, 2.63, 9.4], [-2.81, -3.19, 11.71], [-1.4, -0.72, 11.71], [-2.8, -1.68, 14.08], [-6.96, 0.85, 14.02], [-8.49, -0.04, 16.16], [-6.95, 2.42, 16.55], [-5.61, -1.43, 7.14], [-4.21, -3.88, 7.02], [-5.61, -4.78, 9.42], [-4.21, -2.31, 9.4], [-5.61, -3.19, 11.71], [-4.21, -0.72, 11.71], [-5.55, -1.59, 14.01], [-4.25, -4.08, 13.99], [-5.61, -4.84, 16.33], [-4.17, -2.48, 16.96], [-5.61, 3.51, 7.14], [-4.21, 1.05, 7.02], [-5.61, 0.16, 9.42], [-4.21, 2.63, 9.4], [-5.61, 1.75, 11.71], [-12.63, -5.66, 11.71], [-5.64, 3.34, 14.05], [-4.22, 0.88, 14.02], [-5.57, -0.07, 16.46], [-4.21, 2.52, 16.46], [-11.23, -6.37, 7.14], [-1.4, 1.05, 7.02], [-2.81, 0.16, 9.42], [-9.82, -7.25, 9.4], [-2.81, 1.75, 11.71], [-9.82, -5.66, 11.71], [-11.27, -6.52, 14.03], [-1.41, 0.87, 13.94], [-2.76, -0.2, 16.09], [-10.04, -7.45, 16.2], [-8.42, -6.37, 7.14], [-12.63, -3.88, 7.02], [-8.42, -9.72, 9.42], [-7.01, -7.25, 9.4], [-8.42, -8.13, 11.71], [-7.02, -5.66, 11.71], [-8.41, -6.57, 14.12], [-12.55, -4.04, 14.06], [-8.38, -9.67, 16.21], [-6.79, -7.37, 16.54], [-8.11, -1.57, 28.82], [-4.4, -4.1, 28.14], [-12.11, -3.57, 28.14], [-9.2, -4.47, 28.14], [-6.7, -5.71, 27.65], [-7.85, 0.37, 26.86], [-6.56, -2.79, 26.87], [-9.88, -2.36, 26.86], [-10.9, -4.88, 25.91], [-7.05, -7.57, 25.46], [-8.09, -4.44, 25.45], [-4.91, -5.09, 25.46], [-8.09, -1.6, 24.69], [-10.52, -2.96, 23.92], [-9.43, -6.19, 23.93], [-5.71, -3.07, 23.92], [-6.67, -5.72, 23.21], [-8.44, -3.53, 22.52], [-9.53, -0.31, 22.49], [-6.25, -0.94, 22.5], [-10.9, -4.89, 21.74], [-6.26, -3.92, 21.02], [-10.91, -2.04, 21.0], [-8.45, -6.28, 21.06], [-8.08, -1.63, 20.51], [-4.19, -4.17, 19.34], [-12.16, -3.75, 19.32], [-9.2, -4.32, 19.46], [-6.64, -5.7, 18.77], [-7.52, 0.14, 18.4], [-6.78, -2.98, 18.44], [-9.85, -2.08, 18.36], [-1.09, 0.9, 28.82], [-11.42, -6.57, 28.14], [-5.09, -1.1, 28.14], [-2.19, -2.0, 28.14], [-5.29, 1.7, 27.65], [-9.26, -7.04, 26.86], [-13.57, -5.25, 26.87], [-2.87, 0.11, 26.86], [-3.89, -2.42, 25.91], [-5.65, -0.16, 25.46], [-6.68, 2.96, 25.45], [-3.51, 2.31, 25.46], [-1.07, 0.87, 24.69], [-3.51, -0.5, 23.92], [-8.03, 1.22, 23.93], [-12.73, -5.54, 23.92], [-5.27, 1.69, 23.21], [-1.44, -1.07, 22.5], [-2.51, 2.17, 22.5], [-7.65, -8.38, 22.51], [-3.86, -2.43, 21.76], [-4.89, 3.53, 20.98], [-3.88, 0.45, 21.0], [-7.05, 1.1, 20.98], [-1.04, 0.87, 20.52], [-11.16, -6.66, 19.38], [-5.18, -1.22, 19.48], [-2.28, -1.78, 19.37], [-5.28, 1.65, 18.79], [-8.82, -7.26, 18.46], [-5.46, 4.32, 18.49], [-2.77, 0.68, 18.29]], "relaxed_positions_A": [[-5.61, -6.37, 7.14], [-9.82, -3.88, 7.02], [-11.23, -4.78, 9.42], [-9.82, -2.31, 9.4], [-11.22, -3.19, 11.71], [-9.82, -0.72, 11.71], [-5.64, -6.5, 13.96], [-9.8, -4.14, 14.01], [-11.1, -4.94, 16.84], [-9.79, -2.5, 15.94], [-8.42, -1.43, 7.14], [-7.02, -3.88, 7.02], [-8.42, -4.78, 9.42], [-7.01, -2.31, 9.4], [-8.42, -3.19, 11.71], [-7.02, -0.72, 11.71], [-8.41, -1.59, 13.86], [-7.04, -4.08, 14.03], [-8.36, -4.88, 16.58], [-7.1, -2.36, 16.08], [-2.81, -1.43, 7.14], [-7.02, 1.05, 7.02], [-8.42, 0.16, 9.42], [-7.01, 2.63, 9.4], [-2.81, -3.19, 11.71], [-1.4, -0.72, 11.71], [-2.81, -1.69, 14.06], [-6.97, 0.84, 14.03], [-8.49, -0.03, 16.15], [-6.94, 2.46, 16.63], [-5.61, -1.43, 7.14], [-4.21, -3.88, 7.02], [-5.61, -4.78, 9.42], [-4.21, -2.31, 9.4], [-5.61, -3.19, 11.71], [-4.21, -0.72, 11.71], [-5.57, -1.6, 14.03], [-4.26, -4.08, 14.0], [-5.61, -4.81, 16.39], [-4.11, -2.44, 17.13], [-5.61, 3.51, 7.14], [-4.21, 1.05, 7.02], [-5.61, 0.16, 9.42], [-4.21, 2.63, 9.4], [-5.61, 1.75, 11.71], [-12.63, -5.66, 11.71], [-5.64, 3.31, 14.07], [-4.24, 0.88, 14.02], [-5.56, -0.06, 16.5], [-4.18, 2.5, 16.54], [-11.23, -6.37, 7.14], [-1.4, 1.05, 7.02], [-2.81, 0.16, 9.42], [-9.82, -7.25, 9.4], [-2.81, 1.75, 11.71], [-9.82, -5.66, 11.71], [-11.27, -6.55, 14.06], [-1.39, 0.87, 13.94], [-2.76, -0.16, 16.04], [-10.01, -7.47, 16.22], [-8.42, -6.37, 7.14], [-12.63, -3.88, 7.02], [-8.42, -9.72, 9.42], [-7.01, -7.25, 9.4], [-8.42, -8.13, 11.71], [-7.02, -5.66, 11.71], [-8.39, -6.59, 14.14], [-12.54, -4.05, 14.06], [-8.38, -9.7, 16.19], [-6.8, -7.37, 16.59], [-8.13, -1.56, 28.94], [-4.42, -4.1, 28.26], [-12.13, -3.56, 28.25], [-9.22, -4.47, 28.26], [-6.72, -5.7, 27.77], [-7.88, 0.37, 26.98], [-6.58, -2.78, 26.99], [-9.91, -2.35, 26.98], [-10.92, -4.88, 26.03], [-7.08, -7.56, 25.58], [-8.11, -4.44, 25.57], [-4.94, -5.09, 25.58], [-8.11, -1.59, 24.8], [-10.55, -2.96, 24.03], [-9.45, -6.18, 24.05], [-5.73, -3.06, 24.03], [-6.7, -5.71, 23.33], [-8.44, -3.52, 22.62], [-9.55, -0.33, 22.61], [-6.27, -0.94, 22.61], [-10.9, -4.89, 21.85], [-6.27, -3.92, 21.11], [-10.94, -2.04, 21.1], [-8.45, -6.26, 21.09], [-8.1, -1.62, 20.6], [-4.23, -4.17, 19.47], [-12.19, -3.69, 19.5], [-9.19, -4.31, 19.52], [-6.64, -5.71, 18.84], [-7.57, 0.17, 18.46], [-6.75, -2.93, 18.52], [-9.8, -2.06, 18.42], [-1.12, 0.91, 28.94], [-11.44, -6.57, 28.26], [-5.11, -1.1, 28.25], [-2.21, -2.0, 28.26], [-5.31, 1.7, 27.77], [-9.28, -7.03, 26.98], [-13.59, -5.25, 26.99], [-2.89, 0.12, 26.98], [-3.91, -2.41, 26.03], [-5.67, -0.16, 25.58], [-6.7, 2.97, 25.57], [-3.53, 2.32, 25.58], [-1.09, 0.88, 24.8], [-3.53, -0.49, 24.03], [-8.05, 1.22, 24.05], [-12.75, -5.53, 24.03], [-5.29, 1.69, 23.33], [-1.42, -1.04, 22.61], [-2.54, 2.15, 22.59], [-7.69, -8.35, 22.61], [-3.88, -2.43, 21.87], [-4.9, 3.53, 21.04], [-3.91, 0.45, 21.06], [-7.07, 1.13, 21.09], [-1.09, 0.88, 20.58], [-11.21, -6.7, 19.46], [-5.21, -1.2, 19.61], [-2.23, -1.81, 19.56], [-5.3, 1.66, 18.85], [-8.87, -7.25, 18.52], [-5.4, 4.39, 18.51], [-2.8, 0.52, 18.33]], "largest_force_eV_per_A": 0.015}, "run_times": ["structure search with the learned potential PET-MAD and D3 (134 atoms): 315 s on 16 vCPUs (AMD EPYC).", "r²SCAN+rVV10 relaxation of a slab in our DFT code, 5 runs (64 to 134 atoms): 47 to 658 s each on 16 vCPUs (AMD EPYC, Intel Xeon).", "r²SCAN+rVV10 single point of a slab in our DFT code, 5 runs (64 to 134 atoms): 68 to 368 s each on 16 vCPUs (AMD EPYC)."]}